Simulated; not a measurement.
{"material": "amorphous SiO₂/largely crystalline HfO₂ with an oxide layer of 75% Sc and 25% Gd", "family": "dipole layers between amorphous silica and largely crystalline hafnia", "design": {"dopant": "Sc", "codopant": "Gd", "share": 25}, "added_cations_1e14_per_cm2": {"Gd": 1.81, "Sc": 5.44}, "method": "Learned potentials made this structure. NEP89 quenched the two films, and PET-MAD relaxed them, and then, with every mass set to 25 u, melted the middle of the stack at 5000 K, held it at 3200 K for 4.5 ps, cooled it to 1400 K in 9 ps and then to 100 K, and relaxed it. r²SCAN in VASP at 420 eV (PAW, Γ point, dipole correction) then relaxed it for up to 12 steps, towards 0.12 eV/Å. Atoms tagged 0 stayed where the potentials put them, and those tagged 2 moved as one body. A threshold shift is the vacuum step of a blank, which is the same stack with a layer of HfO₂, less this stack's. The learned potential is poor for open 4f shells, so it melted Y in place of Gd, and only the DFT relaxation tells the two apart. There Gd is trivalent, with its 4f electrons held in the core, so their levels are left out of the gap. Our DFT code has no PAW file of Eu, Gd or Yb with 4f in the core, so VASP calculated these cells. The undoped ones are our DFT code's.", "check_against_measurements": "This method missed its check: for six elements, differences between mean shifts were 0.32 V off, where 0.25 was allowed and predicting no change gives 0.44. That supports a large change's direction, and not its size. The other quantities are unchecked. Measured with Gd alone, in other stacks: about −0.35 V from a cap of unknown dose, though +0.11 V without the gate's silicon overlayer (Caraveo-Frescas et al., Applied Physics Letters, 2012). Measured with Sc alone, in other stacks: −0.05 V for a whole film of its oxide, with fixed charge taken out (Adachi et al., ECS Transactions 11(4), 157, 2007).", "limits": "There is no silicon channel, gate metal or fixed charge, and the layer was put at the interface by hand. The potentials have no explicit long-range electrostatics. PET-MAD's energies favour large dipoles more than r²SCAN's do, so it probably exaggerates differences between layers. The slab's free faces can set its gap. The melt's height is fixed by an assumed volume for each oxide, which the added thickness mostly repeats.", "note": "This is one small glass. Its step scatters from glass to glass by 0.6 to 1.2 V, depending on the layer, so only the mean of many is a prediction. A state's shares are of its weight inside VASP's PAW spheres, and another division would give other shares.", "zero_of_the_shifts": "The blank only adds HfO₂ to HfO₂, which should shift nothing, yet its vacuum step lies 0.26 ± 0.05 V from that of the stack with no layer, for an unknown cause. So the zero of these shifts is unsure by about that much, and those from the blank were mostly more negative than the measured ones.", "threshold_shift_of_all_cells_V": {"mean": -0.302, "standard_error": 0.073, "cells": 128, "mean_from_the_stack_with_no_layer": -0.037}, "r2SCAN": {"vacuum_step_hafnia_less_silica_eV": 1.87, "slab_gap_eV": 1.944, "highest_filled_state_shares": {"O": 0.94, "Si": 0.0, "Hf": 0.06, "Sc": 0.0, "Gd": 0.0}, "lowest_empty_state_shares": {"O": 0.48, "Si": 0.42, "Hf": 0.01, "Sc": 0.07, "Gd": 0.02}, "threshold_shift_V": -2.754, "largest_force_left_eV_per_angstrom": 0.221, "dopants": {"Gd": {"effective_coordination_number": 5.61, "oxygen_bond_angstrom": 2.296, "share_of_its_oxygens_on_Si": 0.64, "share_of_its_oxygens_on_Hf": 0.55}, "Sc": {"effective_coordination_number": 4.5, "oxygen_bond_angstrom": 2.073, "share_of_its_oxygens_on_Si": 0.35, "share_of_its_oxygens_on_Hf": 0.7}}, "Si_O_Si_bridges": 40, "oxygens_on_one_Si": 15, "O_O_bonds": 0}, "structure_from_the_learned_potentials": {"cell_angstrom": [10.5, 10.5, 29.0], "elements": "O Si O O O O Si O O O Si O O Si O O Si Si Si O O Si O O O Si Si O Si O O O Si O O Si Si O O Si O Si O Si O O O O Si Si O O Si O O Si O O Si O O O O O O O Si O O O Si O O O Hf O O O O O Hf O O Hf O O Hf O O O Hf O O O Hf O O O Hf O Hf O O O O O O O O O O O Hf O O Hf Hf Hf O O Hf O O Hf Hf Hf Hf Hf Hf Hf O O O Hf Hf Hf O O O O O O Hf O O O Sc O Sc Gd Sc Sc Gd Sc O O O O O O O Sc O O", "tags": "01001000101100110111010010110011010010011000100000010010000101110110111111221222111211221221211221211122211212222211212222212122211111112111121211111111111111111111", "positions_angstrom": [[7.891, 5.193, 6.441], [9.289, 1.331, 10.613], [6.822, 0.282, 8.171], [1.609, 0.13, 8.122], [1.849, 0.981, 10.345], [0.536, 1.276, 6.0], [8.693, 3.921, 7.105], [8.406, 7.182, 8.142], [2.274, 0.354, 14.681], [0.491, 7.145, 8.035], [8.538, 4.121, 10.204], [8.044, 2.4, 10.035], [2.058, 3.404, 5.491], [9.74, 7.282, 9.081], [9.703, 6.142, 10.194], [6.928, 8.656, 10.035], [4.563, 2.6, 8.38], [1.166, 5.277, 15.9], [0.521, 5.375, 10.857], [7.157, 4.83, 10.702], [5.439, 8.671, 7.874], [7.676, 9.308, 11.342], [3.94, 5.146, 5.353], [1.858, 6.798, 5.762], [4.635, 5.892, 9.986], [4.308, 0.776, 6.051], [6.019, 6.612, 13.922], [1.162, 9.275, 12.121], [6.03, 9.64, 9.025], [7.02, 7.79, 5.968], [6.463, 9.911, 12.305], [5.348, 1.742, 11.747], [7.302, 1.797, 8.437], [10.139, 8.637, 9.853], [4.41, 7.724, 5.607], [0.564, 7.515, 6.438], [5.119, 0.134, 11.679], [9.622, 7.086, 5.811], [4.414, 2.258, 5.302], [5.671, 5.422, 11.143], [9.99, 1.506, 11.996], [1.221, 1.483, 8.924], [6.127, 2.892, 8.478], [3.434, 6.524, 6.088], [7.528, 6.625, 14.432], [3.928, 3.719, 7.425], [5.436, 10.142, 5.694], [4.317, 1.161, 7.643], [8.194, 6.815, 6.562], [3.628, 3.622, 5.836], [8.135, 2.38, 7.153], [1.892, 5.402, 9.903], [0.884, 2.815, 6.42], [3.536, 6.479, 7.698], [10.118, 1.424, 9.211], [1.424, 10.497, 6.5], [8.848, 4.271, 8.666], [2.868, 0.084, 5.763], [5.616, 8.594, 6.258], [10.008, 3.994, 10.973], [0.703, 9.109, 6.181], [5.427, 10.139, 18.53], [2.906, 2.711, 12.417], [4.998, 10.327, 10.065], [10.112, 3.799, 6.332], [3.892, 2.783, 9.837], [3.18, 6.406, 9.321], [1.507, 2.741, 7.937], [5.936, 6.532, 12.287], [8.66, 8.657, 12.45], [4.181, 2.814, 11.428], [2.804, 7.88, 9.825], [3.909, 5.088, 17.031], [6.704, 1.118, 20.097], [10.126, 0.632, 22.168], [8.379, 10.016, 21.881], [4.974, 10.118, 16.004], [6.627, 9.694, 23.693], [8.378, 7.293, 21.689], [8.374, 2.043, 21.682], [6.296, 3.574, 16.387], [8.491, 0.752, 17.747], [6.52, 5.049, 17.665], [4.876, 8.547, 23.27], [5.05, 7.827, 14.445], [7.486, 0.89, 15.238], [1.375, 8.548, 23.274], [1.375, 4.77, 21.884], [3.382, 1.253, 17.675], [4.876, 10.017, 21.878], [8.375, 3.294, 23.268], [1.613, 3.106, 18.734], [8.377, 4.768, 21.882], [3.065, 5.747, 19.919], [8.22, 5.437, 19.079], [3.127, 2.001, 23.637], [3.131, 7.253, 23.646], [4.402, 3.489, 18.87], [6.626, 5.882, 22.172], [3.139, 0.662, 20.031], [6.721, 0.002, 16.961], [4.424, 2.957, 15.544], [4.874, 4.769, 21.882], [6.623, 7.254, 23.641], [6.625, 2.002, 23.635], [0.555, 1.254, 17.005], [4.47, 7.453, 17.828], [4.872, 7.294, 21.686], [10.072, 0.544, 14.728], [4.874, 2.043, 21.682], [10.122, 2.0, 23.64], [1.375, 10.018, 21.881], [3.126, 0.632, 22.166], [1.373, 7.296, 21.691], [1.255, 5.6, 17.494], [8.481, 1.743, 19.514], [8.377, 8.546, 23.272], [1.434, 0.972, 18.92], [3.125, 9.694, 23.694], [1.372, 2.045, 21.684], [4.874, 3.294, 23.267], [10.128, 9.693, 23.697], [10.123, 7.251, 23.65], [1.323, 4.974, 19.394], [10.125, 5.884, 22.175], [1.008, 10.06, 15.954], [1.374, 3.296, 23.27], [6.628, 0.631, 22.166], [3.125, 5.884, 22.174], [3.942, 6.853, 15.99], [10.077, 5.643, 19.992], [8.721, 6.712, 17.691], [8.682, 3.532, 18.799], [3.118, 3.134, 17.197], [4.832, 5.604, 18.882], [4.877, 1.53, 19.368], [6.625, 4.442, 23.695], [6.511, 5.859, 20.02], [10.212, 0.838, 19.96], [1.718, 3.723, 15.668], [1.699, 9.702, 17.916], [10.125, 4.441, 23.698], [8.87, 7.118, 15.828], [3.124, 4.442, 23.697], [3.822, 10.253, 12.507], [7.846, 8.937, 16.012], [3.917, 9.656, 14.487], [0.787, 6.092, 12.255], [1.516, 9.291, 10.122], [3.42, 4.137, 14.116], [0.063, 7.875, 12.882], [3.78, 9.523, 17.667], [1.479, 0.91, 12.676], [9.185, 1.84, 16.12], [4.833, 4.238, 11.936], [10.252, 5.715, 15.317], [2.807, 8.565, 15.848], [8.107, 3.463, 15.778], [10.256, 8.461, 14.885], [2.366, 6.005, 14.984], [6.159, 1.986, 17.558], [8.457, 9.941, 14.367], [5.209, 5.404, 14.692], [8.337, 0.06, 10.586]]}, "structure_after_r2SCAN": {"cell_angstrom": [10.5, 10.5, 29.0], "elements": "O Si O O O O Si O O O Si O O Si O O Si Si Si O O Si O O O Si Si O Si O O O Si O O Si Si O O Si O Si O Si O O O O Si Si O O Si O O Si O O Si O O O O O O O Si O O O Si O O O Hf O O O O O Hf O O Hf O O Hf O O O Hf O O O Hf O O O Hf O Hf O O O O O O O O O O O Hf O O Hf Hf Hf O O Hf O O Hf Hf Hf Hf Hf Hf Hf O O O Hf Hf Hf O O O O O O Hf O O O Sc O Sc Gd Sc Sc Gd Sc O O O O O O O Sc O O", "tags": "01001000101100110111010010110011010010011000100000010010000101110110111111221222111211221221211221211122211212222211212222212122211111112111121211111111111111111111", "positions_angstrom": [[7.891, 5.193, 6.441], [9.231, 1.271, 10.536], [6.822, 0.282, 8.171], [1.609, 0.13, 8.122], [1.776, 0.991, 10.371], [0.536, 1.276, 6.0], [8.693, 3.921, 7.105], [8.406, 7.182, 8.142], [2.25, 0.546, 14.634], [0.491, 7.145, 8.035], [8.547, 4.107, 10.206], [8.021, 2.378, 9.996], [2.058, 3.404, 5.491], [9.74, 7.282, 9.081], [9.729, 6.131, 10.182], [6.887, 8.609, 10.017], [4.563, 2.6, 8.38], [1.031, 5.651, 15.591], [0.547, 5.35, 10.832], [7.169, 4.817, 10.683], [5.439, 8.671, 7.874], [7.69, 9.262, 11.299], [3.94, 5.146, 5.353], [1.858, 6.798, 5.762], [4.653, 5.857, 9.912], [4.308, 0.776, 6.051], [5.957, 6.754, 13.817], [1.115, 9.253, 12.26], [6.03, 9.64, 9.025], [7.02, 7.79, 5.968], [6.488, 9.952, 12.232], [5.281, 1.748, 11.778], [7.302, 1.797, 8.437], [10.168, 8.641, 9.831], [4.41, 7.724, 5.607], [0.564, 7.515, 6.438], [5.107, 0.138, 11.642], [9.622, 7.086, 5.811], [4.414, 2.258, 5.302], [5.676, 5.423, 11.093], [9.762, 1.457, 11.987], [1.221, 1.483, 8.924], [6.127, 2.892, 8.478], [3.434, 6.524, 6.088], [7.447, 6.851, 14.342], [3.928, 3.719, 7.425], [5.436, 10.142, 5.694], [4.317, 1.161, 7.643], [8.194, 6.815, 6.562], [3.628, 3.622, 5.836], [8.135, 2.38, 7.153], [1.9, 5.354, 9.847], [0.884, 2.815, 6.42], [3.536, 6.479, 7.698], [10.104, 1.442, 9.169], [1.424, 10.497, 6.5], [8.848, 4.271, 8.666], [2.868, 0.084, 5.763], [5.616, 8.594, 6.258], [10.024, 3.972, 10.95], [0.703, 9.109, 6.181], [5.406, 10.417, 18.258], [2.799, 2.795, 12.311], [5.005, 10.368, 10.023], [10.112, 3.799, 6.332], [3.87, 2.754, 9.816], [3.182, 6.378, 9.318], [1.507, 2.741, 7.937], [5.911, 6.583, 12.183], [8.704, 8.657, 12.391], [4.132, 2.823, 11.415], [2.806, 7.834, 9.864], [3.684, 5.336, 16.829], [6.664, 1.369, 19.753], [10.089, 0.828, 21.812], [8.341, 10.212, 21.525], [4.912, 10.312, 15.784], [6.589, 9.89, 23.336], [8.34, 7.488, 21.333], [8.337, 2.239, 21.325], [6.176, 3.878, 16.052], [8.436, 0.994, 17.445], [6.415, 5.298, 17.361], [4.838, 8.743, 22.914], [4.93, 7.941, 14.276], [7.474, 1.18, 14.943], [1.338, 8.744, 22.917], [1.337, 4.966, 21.527], [3.309, 1.51, 17.436], [4.838, 10.213, 21.522], [8.338, 3.49, 22.911], [1.557, 3.445, 18.514], [8.339, 4.964, 21.525], [3.015, 5.997, 19.617], [8.182, 5.619, 18.819], [3.09, 2.197, 23.281], [3.093, 7.448, 23.29], [4.338, 3.724, 18.559], [6.588, 6.077, 21.816], [3.148, 0.85, 19.718], [6.633, 0.324, 16.669], [4.235, 3.199, 15.302], [4.836, 4.965, 21.526], [6.585, 7.449, 23.284], [6.587, 2.198, 23.279], [0.548, 1.606, 16.864], [4.465, 7.666, 17.655], [4.834, 7.49, 21.33], [10.12, 0.882, 14.575], [4.836, 2.239, 21.325], [10.085, 2.196, 23.284], [1.338, 10.214, 21.524], [3.088, 0.828, 21.81], [1.335, 7.492, 21.335], [1.033, 5.982, 17.174], [8.436, 1.967, 19.212], [8.34, 8.742, 22.916], [1.392, 1.308, 18.793], [3.087, 9.89, 23.337], [1.335, 2.241, 21.327], [4.837, 3.49, 22.911], [10.09, 9.889, 23.34], [10.086, 7.447, 23.293], [1.266, 5.321, 19.069], [10.088, 6.08, 21.819], [0.943, 10.346, 15.922], [1.336, 3.492, 22.913], [6.59, 0.826, 21.809], [3.087, 6.08, 21.818], [3.849, 7.074, 15.876], [10.009, 5.866, 19.681], [8.657, 6.964, 17.497], [8.648, 3.738, 18.446], [2.979, 3.357, 16.944], [4.787, 5.798, 18.662], [4.845, 1.798, 19.072], [6.587, 4.638, 23.339], [6.478, 6.0, 19.72], [10.131, 1.042, 19.658], [1.52, 4.073, 15.4], [1.601, 10.007, 17.82], [10.088, 4.637, 23.341], [8.739, 7.499, 15.701], [3.086, 4.638, 23.341], [3.763, 10.202, 12.356], [7.737, 9.237, 15.759], [3.797, 9.77, 14.371], [0.892, 6.034, 12.221], [1.54, 9.264, 10.304], [3.25, 4.42, 13.885], [0.122, 7.759, 13.132], [3.702, 9.745, 17.573], [1.305, 1.03, 12.732], [9.133, 2.19, 15.921], [4.819, 4.252, 11.869], [10.201, 6.224, 14.848], [2.715, 8.765, 15.813], [7.993, 3.762, 15.469], [10.212, 8.822, 14.906], [2.268, 6.366, 14.722], [6.08, 2.265, 17.212], [8.503, 10.266, 14.133], [5.183, 5.516, 14.568], [8.308, -0.012, 10.436]]}, "run_times": ["melt and quench of 2 cells with the learned potential PET-MAD, 64 runs (164 atoms): 2,049 to 6,253 s each on 4 vCPUs (AMD EPYC, Intel Xeon).", "r²SCAN relaxation in VASP, 128 runs (164 atoms): 1,185 to 4,456 s each on 16 vCPUs (AMD EPYC, Intel Xeon).", "HSE06 single point in VASP, 4 runs (164 atoms): 1,251 to 1,996 s each on 16 vCPUs (AMD EPYC, Intel Xeon)."]}